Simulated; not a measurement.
{"material": "ZrSi₂ on AlGaAs₂(001)", "family": "semiconductors under one contact", "design": {"semiconductor": "AlGaAs2", "face": "(001)", "contact": "ZrSi2"}, "name": "ZrSi₂ on AlGaAs₂(001)", "semiconductor": "AlGaAs2", "semiconductor_face": "(001)", "contact": "ZrSi2", "contact_structure": "C49", "contact_space_group": "Cmcm", "spin": "none, so any magnetic order is left out", "terminating_element": null, "segregated_element": null, "method": "Periodic cells of alternating semiconductor and contact, each with two interfaces and its own orientation of the contact, which takes the strain. The learned potential PET-MAD chose each cell's endings and arrangement. Our DFT code then relaxed all but the semiconductor's middle in r²SCAN (PAW, 480 eV). A barrier joins r²SCAN's Fermi level to the bulk's HSE06 band edges through the electrostatic potential in that middle, with spin–orbit coupling in the valence edge. It and the interface energy are means of the cell's two interfaces. The interface energy is against the bulk semiconductor and the strained contact, whose strain energy is the learned potential's, at the chemical potentials given, which are in the middle of any range that is left free, and against the pure element for any added atoms. That with no reservoir has each cell at the potentials that favour it least, of those that the two crystals allow with the difference between the two mixed elements held as given. A relaxation has settled once its forces are under 0.12 eV/Å and the next step promises under 0.03 eV, or once they are under 0.35 eV/Å and two steps have gained under 0.03 eV.", "check_against_measurements": {"summary": "The calculated electron barriers were compared with 84 published values, for cleanly laid metals and a few silicides on 16 semiconductors, and their difference between two semiconductors under one contact was 0.42 eV off (root mean square), or 0.38 eV without two partly finished cases. Diamond, SiC, GaN and ZnO were then set aside, as their barriers had been 0.6 to 1.2 eV off in separate checks of changing the contact, and on the other eleven it was 0.30 eV off, against 0.58 eV for predicting none, with barriers that were 0.16 eV too low on average, and nearly 0.4 eV on ZnS, ZnTe and CdTe. The difference between two contacts on one III–V crystal was worse than predicting none, and so was that between two nitrides or other such compounds on Si or Ge. On Ge, counting a later comparison, six of the seven contacts that were calculated under 0.35 eV measure 0.49 to 0.60. The ordered alloys, InAs, GaSb, AlSb, AlP, BP, BAs, BeTe, CdSe, the polar faces of CdS, compound contacts on any of these but Si and Ge, hole barriers, interface energies and the effect of changing the face are unchecked.", "properties": {"electron barrier": {"bar": "missed, with an error in a change of 0.42 eV, against a bar of 0.40 and 1.50 for predicting no change, once two partly finished cases are counted", "least_change_taken_as_resolved": "0.45 eV"}}, "failed": {"a barrier's change between two contacts on one III–V crystal": "an error in a change of 0.22 eV, against a bar of 0.40 and 0.17 for predicting no change", "a barrier's change between two nitrides or other such compounds on Si or Ge": "an error in a change of 0.36 eV, against a bar of 0.40 and 0.26 for predicting no change"}}, "notes": ["arsenic's chemical potential is against its layers as r²SCAN relaxed them, which lie much further apart than in grey arsenic", "every interface is clean and at 0 K; the search lets the outer 3 to 4 Å of each crystal mix, which for a reactive metal can take up most or all of the contact, as that may be only 11 Å thick", "the search is short and can miss the lowest arrangement, and the barriers have no image lowering or band bending", "the k-mesh is shifted to leave out the zone's centre, so states at a band's very edge aren't sampled; a negative barrier means that the Fermi level lies in the band, and its size is rough", "VASP supplied the band edges' small steps from the k-mesh to the true extrema, and the spin–orbit shift", "the two mixed elements' chemical potentials differ as the energies of formation of AlAs and GaAs do, or as nearly as the contact allows", "AlGaAs₂ is an ordered crystal, which stands for the alloy with equal parts", "a parent compound's calculated gap is 0.2 to 0.4 eV too narrow, so this crystal's is probably narrower than the real alloy's"], "caution": "Some of these results are doubtful; see the notes after them.", "electron_barrier_eV": 0.8, "hole_barrier_eV": 0.94, "hse06_band_gap_eV": 1.74, "interface_energy_J_per_m2": 0.08, "interface_energy_with_no_reservoir_J_per_m2": 1.04, "values_are": "means over the cells", "cells_without_a_result": 0, "barrier_standard_error_eV": 0.27, "barrier_standard_error_is": "from the difference between a cell's two interfaces", "chemical_potentials_against_the_elements_eV": {"Al": -0.79, "Ga": -0.45, "As": -0.45, "Zr": -0.99, "Si": -0.5}, "cells": [{"contact_face": "(010)", "contact_strains_percent": [-2.1, -2.6], "area_angstrom2": 64.5, "formula": "Al16As37Ga16Si31Zr21", "electron_barrier_eV": 0.8, "hole_barrier_eV": 0.94, "interface_energy_J_per_m2": 0.08, "rough_electron_barriers_at_the_semiconductors_upper_and_lower_faces_from_the_field_in_its_middle_eV": [0.53, 1.06], "k_mesh": [4, 4, 1], "largest_force_eV_per_angstrom": 0.055, "relaxation_settled": true, "thickest_mixed_layer_angstrom": 1.9, "contact_atoms": 52, "contact_atoms_over_3.6_angstrom_from_the_semiconductors": 40, "structure_from_the_learned_potential": {"lattice_angstrom": [[8.029, 0.0, 0.0], [0.0, 8.029, 0.0], [1.952, -2.822, 37.975]], "species": ["Si", "Si", "Si", "Si", "Si", "Si", "Si", "Si", "Si", "Si", "Zr", "Zr", "Zr", "Zr", "Zr", "As", "As", "As", "As", "As", "Al", "Al", "Al", "Al", "As", "As", "As", "As", "Ga", "Ga", "Ga", "Ga", "As", "As", "As", "As", "Al", "Al", "Al", "Al", "As", "As", "As", "As", "Ga", "Ga", "Ga", "Ga", "As", "As", "As", "As", "Al", "Al", "Al", "Al", "As", "As", "As", "As", "Ga", "Ga", "Ga", "Ga", "As", "As", "As", "As", "Al", "Al", "Al", "Al", "As", "As", "As", "As", "Ga", "Ga", "Zr", "Ga", "Ga", "As", "As", "As", "As", "Si", "Zr", "Zr", "Zr", "Zr", "Zr", "Si", "Si", "Si", "Si", "Si", "Si", "Si", "Si", "Si", "Si", "Zr", "Zr", "Zr", "Zr", "Zr", "Si", "Si", "Si", "Si", "Si", "Si", "Si", "Si", "Si", "Si", "Zr", "Zr", "Zr", "Zr", "Zr"], "cartesian_positions_angstrom": [[6.03, 4.021, -15.098], [4.419, 7.239, -15.094], [7.64, 0.804, -15.094], [6.824, 6.434, -15.088], [5.235, 1.61, -15.088], [2.015, 8.037, -15.081], [0.417, 3.228, -15.082], [3.613, 4.816, -15.082], [2.827, 2.419, -15.074], [1.203, 5.624, -15.073], [6.858, 2.406, -12.954], [5.204, 5.636, -12.954], [0.382, 7.222, -12.92], [3.651, 0.821, -12.92], [2.018, 4.02, -12.832], [1.239, 1.568, -11.924], [2.79, 6.476, -11.928], [7.532, 4.794, -11.843], [4.529, 3.251, -11.84], [6.029, 8.038, -11.58], [5.729, 1.948, -9.976], [6.318, 6.093, -9.98], [1.847, 2.67, -9.825], [2.168, 5.372, -9.832], [7.826, 2.142, -8.564], [4.219, 5.895, -8.567], [3.821, 1.917, -8.488], [0.196, 6.121, -8.49], [0.015, 0.117, -7.118], [4.0, 7.919, -7.119], [4.066, 3.95, -7.081], [7.983, 4.089, -7.08], [6.023, -0.0, -5.692], [6.025, 4.015, -5.621], [2.008, 0.0, -5.671], [2.01, 4.015, -5.688], [6.022, 6.022, -4.256], [6.022, 2.007, -4.256], [2.007, 6.022, -4.256], [2.007, 2.007, -4.256], [0.0, 6.022, -2.844], [0.0, 2.007, -2.844], [4.015, 6.022, -2.844], [4.015, 2.007, -2.844], [0.0, 0.0, -1.422], [0.0, 4.015, -1.422], [4.015, 0.0, -1.422], [4.015, 4.015, -1.422], [6.022, 0.0, 0.0], [6.022, 4.015, 0.0], [2.007, 0.0, 0.0], [2.007, 4.015, 0.0], [6.022, 6.022, 1.411], [6.022, 2.007, 1.411], [2.007, 6.022, 1.411], [2.007, 2.007, 1.411], [0.0, 6.022, 2.822], [0.0, 2.007, 2.822], [4.015, 6.022, 2.822], [4.015, 2.007, 2.822], [0.0, 0.0, 4.245], [0.0, 4.015, 4.245], [4.015, 0.0, 4.245], [4.015, 4.015, 4.245], [6.01, -0.016, 5.691], [6.011, 4.06, 5.698], [2.021, -0.048, 5.702], [2.016, 4.017, 5.639], [1.994, 2.017, 7.005], [6.019, 2.02, 7.033], [1.99, 5.95, 7.121], [5.952, 6.05, 7.171], [7.982, 2.056, 8.422], [8.0, 6.041, 8.528], [4.05, 1.942, 8.547], [3.96, 5.841, 8.611], [3.648, 7.862, 9.936], [0.144, 4.255, 10.164], [1.793, 2.057, 10.16], [0.952, 7.493, 10.226], [4.179, 3.912, 10.249], [6.239, 4.363, 11.797], [7.998, 1.113, 12.003], [4.805, 7.652, 12.07], [1.566, 5.983, 12.118], [3.168, 2.885, 12.341], [0.681, 3.598, 13.061], [7.176, 6.779, 13.13], [5.6, 1.997, 13.149], [2.399, 0.387, 13.162], [3.975, 5.274, 13.178], [1.558, 2.008, 15.269], [2.346, 4.411, 15.28], [7.975, 5.2, 15.285], [7.177, 2.793, 15.289], [6.387, 0.385, 15.292], [0.752, 7.612, 15.295], [4.773, 3.614, 15.295], [3.976, 1.211, 15.299], [5.579, 6.016, 15.31], [3.16, 6.83, 15.324], [6.379, 4.408, 17.481], [1.555, 6.012, 17.48], [7.984, 1.197, 17.474], [4.774, 7.624, 17.485], [3.16, 2.807, 17.464], [7.179, 6.819, 18.321], [2.36, 0.396, 18.312], [0.755, 3.604, 18.321], [5.573, 2.005, 18.315], [3.967, 5.214, 18.316], [5.571, 6.018, 19.867], [0.757, 7.627, 19.866], [7.175, 2.807, 19.869], [3.965, 1.204, 19.858], [2.361, 4.415, 19.864], [6.372, 0.399, 20.708], [1.56, 2.005, 20.709], [7.982, 5.216, 20.704], [4.764, 3.609, 20.715], [3.169, 6.825, 20.714]]}, "structure_relaxed_in_r2scan": {"lattice_angstrom": [[8.029, 0.0, 0.0], [0.0, 8.029, 0.0], [1.951, -2.817, 38.0]], "species": ["Si", "Si", "Si", "Si", "Si", "Si", "Si", "Si", "Si", "Si", "Zr", "Zr", "Zr", "Zr", "Zr", "As", "As", "As", "As", "As", "Al", "Al", "Al", "Al", "As", "As", "As", "As", "Ga", "Ga", "Ga", "Ga", "As", "As", "As", "As", "Al", "Al", "Al", "Al", "As", "As", "As", "As", "Ga", "Ga", "Ga", "Ga", "As", "As", "As", "As", "Al", "Al", "Al", "Al", "As", "As", "As", "As", "Ga", "Ga", "Ga", "Ga", "As", "As", "As", "As", "Al", "Al", "Al", "Al", "As", "As", "As", "As", "Ga", "Ga", "Zr", "Ga", "Ga", "As", "As", "As", "As", "Si", "Zr", "Zr", "Zr", "Zr", "Zr", "Si", "Si", "Si", "Si", "Si", "Si", "Si", "Si", "Si", "Si", "Zr", "Zr", "Zr", "Zr", "Zr", "Si", "Si", "Si", "Si", "Si", "Si", "Si", "Si", "Si", "Si", "Zr", "Zr", "Zr", "Zr", "Zr"], "cartesian_positions_angstrom": [[6.027, 4.02, -15.114], [4.421, 7.233, -15.106], [7.634, 0.806, -15.107], [6.821, 6.437, -15.095], [5.234, 1.602, -15.095], [2.013, 8.034, -15.096], [0.419, 3.228, -15.096], [3.606, 4.812, -15.095], [2.819, 2.412, -15.092], [1.206, 5.627, -15.093], [6.864, 2.432, -12.975], [5.192, 5.607, -12.974], [0.395, 7.242, -12.93], [3.63, 0.797, -12.93], [2.012, 4.02, -12.879], [1.257, 1.59, -11.931], [2.768, 6.449, -11.929], [7.531, 4.826, -11.854], [4.523, 3.211, -11.854], [6.027, 8.033, -11.566], [5.728, 1.948, -9.986], [6.318, 6.087, -9.986], [1.848, 2.663, -9.842], [2.169, 5.372, -9.844], [7.822, 2.139, -8.561], [4.222, 5.894, -8.561], [3.827, 1.916, -8.488], [0.189, 6.116, -8.488], [0.016, 0.113, -7.12], [4.0, 7.919, -7.121], [4.073, 3.945, -7.081], [7.973, 4.087, -7.08], [6.022, 0.0, -5.694], [6.022, 4.015, -5.618], [2.008, 0.0, -5.668], [2.008, 4.015, -5.696], [6.022, 6.022, -4.256], [6.022, 2.007, -4.256], [2.007, 6.022, -4.256], [2.007, 2.007, -4.256], [0.0, 6.022, -2.844], [0.0, 2.007, -2.844], [4.015, 6.022, -2.844], [4.015, 2.007, -2.844], [0.0, 0.0, -1.422], [0.0, 4.015, -1.422], [4.015, 0.0, -1.422], [4.015, 4.015, -1.422], [6.022, 0.0, 0.0], [6.022, 4.015, 0.0], [2.007, 0.0, 0.0], [2.007, 4.015, 0.0], [6.022, 6.022, 1.411], [6.022, 2.007, 1.411], [2.007, 6.022, 1.411], [2.007, 2.007, 1.411], [0.0, 6.022, 2.822], [0.0, 2.007, 2.822], [4.015, 6.022, 2.822], [4.015, 2.007, 2.822], [0.0, 0.0, 4.245], [0.0, 4.015, 4.245], [4.015, 0.0, 4.245], [4.015, 4.015, 4.245], [6.013, -0.018, 5.68], [6.013, 4.055, 5.69], [2.018, -0.054, 5.687], [2.015, 4.018, 5.631], [2.003, 2.013, 6.996], [6.036, 2.013, 7.039], [1.983, 5.949, 7.131], [5.981, 6.047, 7.171], [8.022, 2.036, 8.412], [8.013, 6.043, 8.562], [4.047, 1.96, 8.523], [3.978, 5.851, 8.583], [3.674, 7.839, 9.949], [0.165, 4.266, 10.222], [1.836, 2.076, 10.16], [0.956, 7.518, 10.252], [4.16, 3.953, 10.252], [6.222, 4.342, 11.807], [8.024, 1.127, 12.007], [4.781, 7.645, 12.083], [1.549, 5.984, 12.1], [3.167, 2.89, 12.328], [0.688, 3.599, 13.076], [7.176, 6.792, 13.116], [5.579, 1.994, 13.152], [2.395, 0.392, 13.179], [3.956, 5.28, 13.187], [1.551, 2.015, 15.269], [2.338, 4.412, 15.284], [7.968, 5.211, 15.28], [7.177, 2.804, 15.284], [6.377, 0.392, 15.288], [0.746, 7.619, 15.296], [4.771, 3.62, 15.293], [3.967, 1.21, 15.3], [5.575, 6.026, 15.306], [3.163, 6.83, 15.325], [6.375, 4.411, 17.475], [1.548, 6.018, 17.471], [7.977, 1.203, 17.469], [4.767, 7.632, 17.486], [3.155, 2.812, 17.46], [7.174, 6.824, 18.335], [2.354, 0.402, 18.333], [0.751, 3.609, 18.342], [5.57, 2.009, 18.336], [3.962, 5.217, 18.332], [5.569, 6.017, 19.85], [0.752, 7.627, 19.852], [7.174, 2.806, 19.857], [3.962, 1.204, 19.846], [2.359, 4.415, 19.852], [6.366, 0.397, 20.722], [1.559, 2.006, 20.72], [7.978, 5.218, 20.712], [4.763, 3.611, 20.721], [3.164, 6.823, 20.72]]}}], "notes_on_the_results": {"notes": ["in cell 1 the two interfaces together are rich in the semiconductor's anions, as the search could choose among a face's endings and add atoms; a real contact with fewer to draw on could have another barrier", "in its cell the two crystals have mixed, so the interface isn't abrupt: the barrier there is that of the mixed layer found, and not of the contact's own crystal and face, and the interface energy includes the heat of that reaction, as far as this thin cell and short search let it go", "the search could add or remove atoms at the chemical potentials given, as if from a reservoir, and the interface energy includes what that gained; had the two crystals been their only source, with pure elements left over or the alloy's proportions shifted, the same cells would give 1.04 J/m², or less if those elements reacted in turn", "along (001) this ordered alloy is a stack of pure planes, and the search tried only three of each face's four endings, so which parent compound's layer meets the contact, and a surplus of up to a plane, may come from that limit or from only a slight preference"]}, "run_times": ["structure search with the learned potential PET-MAD (121 atoms): 501 s on 16 vCPUs (Intel Xeon).", "r²SCAN relaxation in our DFT code (121 atoms): 112 s on 16 vCPUs (Intel Xeon).", "r²SCAN single point in our DFT code (121 atoms): 490 s on 16 vCPUs (Intel Xeon)."]}